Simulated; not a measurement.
{"formula": "RbSeS4", "space_group": "P-1", "property": "relaxed structure and formation energy", "method": {"name": "r²SCAN+rVV10", "program": "dft", "known_error": "On compounds with a large volume per atom in our tests, it missed measured formation enthalpies by 0.06 eV per atom and volumes by 1.7% on average. Its competing phases and elements may have used any of our builds. Put on one zero, their energies agreed within 0.13 meV per atom in nine of ten, but about one magnetic run in fifty ended in another state."}, "notes": ["A learned potential took the relaxation's first steps, and DFT finished it. No distortion of lower symmetry was looked for, except any that an order of spins or orbitals brings, so the crystal may be unstable against one.", "The hull is built from a list of measured and predicted phases of these elements, in the same method. Most of those were relaxed by a learned potential and then loosely by DFT, which in a few left the potential's cell as it was.", "A label such as S1 counts that element's sites, in the structure's order.", "The formation energy is relative to bcc Rb, trigonal Se and orthorhombic S₈.", "Our list of phases has no other structure of this formula, so none was compared.", "The gap in r²SCAN+rVV10 is typically 20 to 30% too narrow, by our tests."], "values": {"formation_energy_eV_per_atom": -0.379, "energy_above_hull_meV_per_atom": 53, "cohesive_energy_eV_per_atom": 3.02, "band_gap_eV": 1.11, "gap_is_direct": false, "least_direct_gap_eV": 1.16, "density_g_per_cm3": 2.91, "volume_Å3_per_atom": 27.85, "magnetic_order": "none", "dimensions_of_bonding": 3, "is_polar": false, "nearest_neighbours_Å": {"S–S": 2.05, "Se–S": 2.19, "Rb–S": 3.34}, "neighbours": {"Rb": "10 S at 3.34 to 3.78 Å, 1 Rb at 3.81 Å and 1 Se at 3.97 Å [1 more S at 4.31 Å]", "Se": "2 S at 2.19 and 2.27 Å (102° apart) and 1 Rb at 3.97 Å", "S1": "1 S at 2.05 Å, 1 Se at 2.27 Å (S–S–Se 110°) and 1 Rb at 3.43 Å", "S2": "1 S at 2.14 Å, 1 Se at 2.19 Å (S–S–Se 102°) and 3 Rb (1 at 3.51, 1 at 3.56 and 1 at 3.78 Å)", "S3": "2 S at 2.05 and 2.06 Å (111° apart) and 2 Rb at 3.52 and 3.64 Å", "S4": "1 S at 2.06 Å and 4 Rb at 3.34 to 3.64 Å"}, "lowest_mixture_of_other_formulas": [{"formula": "Rb2S5", "space_group": "P2_12_12_1", "share_of_atoms": 0.583, "formation_energy_eV_per_atom": -0.74, "structure_is_from": "the Materials Project"}, {"formula": "S", "share_of_atoms": 0.25}, {"formula": "Se", "share_of_atoms": 0.167}], "energy_above_that_mixture_meV_per_atom": 53}, "structure": {"cell": {"a": 4.987, "b": 7.582, "c": 9.745, "alpha": 113.2, "beta": 97.55, "gamma": 92.1}, "sites": [["Rb", "2i", 0.0657, 0.2514, 0.1585], ["Se", "2i", 0.294, 0.8242, 0.5261], ["S", "2i", 0.0822, 0.7431, 0.2855], ["S", "2i", 0.3129, 0.5431, 0.54], ["S", "2i", 0.3619, 0.6698, 0.1414], ["S", "2i", 0.4953, 0.9024, 0.1004]], "relaxed_in": "r²SCAN+rVV10", "before_relaxation": {"source": "a calculated one from the Alexandria database", "space_group": "P-1", "cell": {"a": 5.289, "b": 8.224, "c": 9.816, "alpha": 114.42, "beta": 95.21, "gamma": 90.66}, "sites": [["Rb", "2i", 0.0865, 0.2624, 0.1419], ["Se", "2i", 0.2919, 0.8067, 0.527], ["S", "2i", 0.0828, 0.7403, 0.2925], ["S", "2i", 0.3173, 0.5458, 0.5381], ["S", "2i", 0.3342, 0.6858, 0.1338], ["S", "2i", 0.4528, 0.9068, 0.104]]}}, "notes_on_the_results": {"notes": ["No moments survive from a start with parallel spins.", "The band gap is indirect, from the zone-boundary point k = (0.5, 0, 0) to the zone-boundary point k = (0.5, 0, −0.5). The least direct gap lies at the zone-boundary point k = (0.5, 0, 0). Here k is in the reciprocal axes of the conventional cell."]}, "run_times": {"relaxation_and_ground_state": ["The learned potential PET-MAD, first guess at the structure, which DFT may not use (12 atoms): 21 s on 4 vCPUs (Intel Xeon).", "r²SCAN+rVV10 single point, 2 runs (12 atoms): 19 s (30 k-points, spin-polarised) and 39 s (140 k-points) on 4 vCPUs.", "r²SCAN+rVV10 relaxation (12 atoms, 30 k-points, 12 steps): 61 s on 4 vCPUs (Intel Xeon Platinum 8375C).", "r²SCAN+rVV10 relaxation (12 atoms, 30 k-points, 2 steps): 7 s on 16 vCPUs (AMD EPYC).", "r²SCAN+rVV10 single point with band energies, 3 runs (12 atoms, 30 k-points): from 5 s (bands at 15 k-points) to 19 s (bands at 30 k-points) on 16 vCPUs (AMD EPYC), summing to 37 s.", "r²SCAN+rVV10 single point with band energies (12 atoms, 30 k-points, bands at 66 k-points): 18 s on 4 vCPUs (AMD EPYC).", "Together these used 22 vCPU-minutes."]}}